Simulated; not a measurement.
{"property": "XPS core-level shifts at a defect", "host": "monoclinic ZrO₂", "formula": "ZrO2", "space_group": "P2_1/c", "defect": "Cl on a site of O next to Ta on a site of Zr", "symbol": "Cl_O–Ta_Zr(-2)", "charge": -2, "series": ["Core-level shifts of Ta in monoclinic ZrO₂", "Core-level shifts of Cl in monoclinic ZrO₂", "Core-level shifts of the host's atoms around a guest on a site of O next to Ta on a site of Zr in monoclinic ZrO₂"], "method": "Every value is calculated by DFT, and not measured, in the plane-wave PAW program VASP 6.6.1. The cell has 144 sites, on a lattice from r²SCAN in our DFT code, with one mean-value k-point, a cutoff of 410 eV and the PAW files Cl_GW, O, Ta_pv and Zr_sv. The start is the lowest state of this charge in an earlier search of many sites, shapes and spins, in r²SCAN and HSE06. Its relaxation is in the meta-GGA r²SCAN, as a closed shell. That state's bonds, charges and core levels are used to choose at most three atoms, within 5.5 Å of the defect. On that structure, r²SCAN, the screened hybrid HSE06 and the GGA PBEsol give each one's binding energy as the difference of two total energies (ΔSCF), without and with a whole core hole. Its electron leaves the cell, the valence electrons relax, and the atoms and the other core electrons are held. The hole has no spin, and there is no spin–orbit coupling. Such an energy holds a constant of the PAW file, so only its shift is given, from a reference in the same supercell. Our own code aligns each cell with the perfect one by its far atoms' core levels, and takes out the potential of a charged defect's images, as Kumagai and Oba's point charges (Phys. Rev. B 89, 195205) in the crystal's calculated static permittivity. Bader charges are from critic2, with the smooth valence density summed in the whole density's basins, so they can differ from all-electron ones. The warm-ups start from neutral atoms' density, which in a charged cell draws a harmless warning from VASP's mixer (BRMIX).", "definitions": "A positive shift is to a higher binding energy. It's that between two peaks of one sample, with one Fermi level, in the limit of few defects. A defect that moves the Fermi level also moves all the peaks together, which isn't counted. A charged defect's own potential is counted, with no screening by free carriers or by a nearby defect of the other sign. The initial-state part is from the Kohn–Sham core level in the ground state, and the screening part is the rest, which is negative where the electrons screen the hole better than at the reference. The final state is the one that an SCF with a closed shell reached, and there are no satellites, widths or intensities. Few atoms lie beside a dilute defect, so a shift doesn't show that its peak could be seen. A small v is a vacancy.", "lab_check": "This method missed its lab check, whose mark was a mean miss of 25%. On 36 shifts of a host's atom with one or two known bonds changed, r²SCAN's mean miss was 0.63 eV, or 56% of the measured shifts' mean size (59% in HSE06 and 52% in PBEsol). Of the 34 that were measured at 0.3 eV or more, it gave 33 the right sign and 1 almost no shift, but it gave the smaller shift of Si–H in silicon the wrong sign. All are lines of O, C, Si, Ge or As, so no metal's line was checked, and none was measured at a lone defect in a bulk crystal. They are of the same bond at a surface, at an interface or in a film, where its strain, screening and charge differ. Our shift was too large in 13 of the 14 where our defect was charged (mostly O–H), and too small in 15 of the 22 where it was neutral. On 6 shifts between two forms of a guest, mostly in heavily doped or implanted samples, r²SCAN's mean miss was 2.55 eV (89%), with every sign right. Most of that miss is from two shifts in SiO₂ between forms of opposite charge, which it made about 2.5 times too large.", "known_error": "In our tests in r²SCAN, a cell about twice as large moved 35 shifts at 16 charged defects by a mean 0.02 eV (1.5% of their mean size) and at most 0.08, and 12 shifts at 6 neutral ones by a mean 0.04 eV (6%) and at most 0.15, at a deep defect in silicon. A cutoff of 600 eV with harder PAW files for the light elements moved 20 shifts by a mean 0.01 eV (0.7%). Like atoms' core levels in the perfect cells differ by up to 0.04 eV, and mostly by under 0.01, so a shift of under 0.1 eV means little. Searching 61 defects again, with three times the random moves, found a lower state at 7 of their 183 stable charges (4%).", "notes": ["In our test on one pair of gas molecules, the frozen core of this PAW file for Ta made the Ta 4f shift 16% larger than all-electron ΔSCF's in PySCF."], "lines": [{"line": "Ta 4f", "atom": "Ta1", "which": "the defect's own Ta", "neighbours_in_r²SCAN": "5 O at 2.02 to 2.22 Å, 1 Cl at 2.46 Å and 1 Zr at 2.71 Å", "Bader_charge_in_r²SCAN_e": 1.77, "against": "the line of Ta_Zr(+1) in the same crystal", "shift_eV": {"r²SCAN": -4.43, "HSE06": -4.96, "PBEsol": -3.82}, "agreement_between_methods": "The three methods agree on the sign. They span 1.14 eV, or 26% of their mean size.", "parts_in_r²SCAN_eV": {"initial_state": -3.59, "screening": -0.84}, "alignment_and_images_included_in_r²SCAN_eV": -0.39, "reference_sites_in_r²SCAN": [{"neighbours": "7 O at 1.94 to 2.22 Å", "Bader_charge_e": 2.94}]}, {"line": "Cl 2p", "atom": "Cl2", "which": "the defect's own Cl", "neighbours_in_r²SCAN": "3 Zr at 2.44 to 3.31 Å, 1 Ta at 2.46 Å and 8 O at 2.66 to 3.13 Å", "Bader_charge_in_r²SCAN_e": -0.7, "against": "the line of Cl_O(+1) in the same crystal", "shift_eV": {"r²SCAN": -0.89, "HSE06": -0.96, "PBEsol": -0.82}, "agreement_between_methods": "The three methods agree on the sign. They span 0.14 eV, or 16% of their mean size.", "parts_in_r²SCAN_eV": {"initial_state": -0.77, "screening": -0.12}, "alignment_and_images_included_in_r²SCAN_eV": -0.51, "reference_sites_in_r²SCAN": [{"neighbours": "5 Zr at 2.43 to 3.29 Å and 9 O at 2.64 to 3.04 Å", "Bader_charge_e": -0.68}]}, {"line": "O 1s", "atom": "O6", "which": "the O whose bonds the defect changes most, or one of several such, which is on or near a site of its own, 2.2 Å from the nearest part of the defect", "neighbours_in_r²SCAN": "3 Zr at 2.04 to 2.34 Å and 1 Ta at 2.18 Å", "Bader_charge_in_r²SCAN_e": -1.33, "against": "the line of O on the same kind of site in the perfect crystal", "shift_eV": {"r²SCAN": -0.7, "HSE06": -0.8, "PBEsol": -0.56}, "shift_from_the_mean_line_of_all_its_sites_eV": {"r²SCAN": -0.48, "HSE06": -0.55, "PBEsol": -0.33}, "agreement_between_methods": "The three methods agree on the sign. They span 0.24 eV, or 35% of their mean size.", "parts_in_r²SCAN_eV": {"initial_state": -0.46, "screening": -0.24}, "alignment_and_images_included_in_r²SCAN_eV": -0.28, "reference_sites_in_r²SCAN": [{"is_this_atom's": true, "share": 0.5, "neighbours": "4 Zr at 2.15 to 2.27 Å", "Bader_charge_e": -1.36, "shift_from_the_mean_eV": 0.22}, {"share": 0.5, "neighbours": "3 Zr at 2.05 to 2.16 Å", "Bader_charge_e": -1.3, "shift_from_the_mean_eV": -0.22}]}], "structure_in_r²SCAN": {"shape": "One Ta lies 0.70 Å from a 7-fold site of Zr, with 5 O at 2.02 to 2.22 Å, 1 Cl at 2.46 Å and 1 Zr at 2.71 Å. One Cl lies 0.55 Å from a 3-fold site of O, with 2 Zr at 2.44 to 2.66 Å, 1 Ta at 2.46 Å and 8 O at 2.66 to 3.13 Å. Those two atoms are 2.46 Å apart. The site of O that holds Cl is of kind 2 of 2, which has 3 Zr at 2.05 to 2.16 Å in the perfect crystal.", "largest_force_eV_per_Å": 0.03, "triplet_above_the_closed_shell_at_this_structure_and_k_point_eV": 0.59, "nearest_and_most_shifted_atoms": {"columns": "atom, x, y and z (Å from the defect's middle), Bader charge (e), and initial-state shift (eV; Cl 2p, O 1s, Ta 4f and Zr 3d) from its own site in the perfect crystal, or for one of the defect's own atoms from its reference", "rows": ["Ta1 -1.002 -0.650 0.300 +1.77 -3.59", "Cl2 1.003 0.650 -0.299 -0.70 -0.77", "O3 0.260 -0.911 1.853 -1.25 -0.16", "O4 0.383 -1.907 -0.710 -1.28 -0.40", "O5 -1.750 1.238 1.065 -1.37 -0.06", "O6 -2.875 -1.477 1.039 -1.33 -0.46", "O7 -1.875 -1.200 -1.670 -1.36 -0.24", "Zr8 2.351 2.660 -0.639 +2.59 -0.07", "Zr9 1.884 0.226 2.170 +2.59 -0.35", "Zr10 -1.195 -2.307 2.439 +2.20 -1.82", "O11 1.600 2.006 -2.645 -1.31 -0.38", "O12 3.306 1.446 1.071 -1.37 -0.10", "O13 -1.440 1.447 -1.660 -1.31 -0.77", "O14 0.525 3.538 -0.828 -1.31 -0.12", "O15 2.910 -1.301 0.895 -1.36 -0.20", "Zr16 -2.933 -2.792 -0.515 +2.48 -1.13", "Zr17 -3.382 0.228 2.132 +2.53 -0.88", "O18 -1.792 -3.969 1.101 -1.36 -0.55", "O19 -2.766 -1.214 3.624 -1.37 -0.49", "O20 0.595 -3.488 2.821 -1.31 -0.43"]}, "references": {"Cl_O(+1)": "One Cl lies 0.68 Å from a 3-fold site of O, with 3 Zr at 2.43 to 2.63 Å and 9 O at 2.64 to 3.04 Å. The site of O that holds Cl is of kind 2 of 2, which has 3 Zr at 2.05 to 2.16 Å in the perfect crystal.", "Ta_Zr(+1)": "One Ta lies on a 7-fold site of Zr, with 7 O at 1.94 to 2.22 Å."}, "primitive_cell_Å": ["5.1534 0.0000 -0.0098", "0.0000 5.2249 0.0000", "-0.8617 0.0000 5.2606"], "supercell_matrix": [[-1, -2, -1], [1, -2, 1], [-2, 1, 1]], "nearest_image_Å": 12.5}, "run_times": ["r²SCAN relaxation in VASP, with core levels and a triplet's single point, 3 runs (144 atoms): 1,235 to 2,804 s each on 16 vCPUs (AMD EPYC, Intel Xeon).", "r²SCAN relaxation of the perfect cell in VASP, with core levels and Bader charges (144 atoms): 405 s on 16 vCPUs (AMD EPYC).", "r²SCAN single point in VASP, and its Bader charges in critic2, 4 runs (144 atoms): 281 to 341 s each on 16 vCPUs (AMD EPYC).", "r²SCAN single points without a core hole and with each, in VASP, from a semilocal warm-up, 4 runs (144 atoms): 319 to 820 s each on 16 vCPUs (AMD EPYC, Intel Xeon).", "HSE06 single point without a core hole, in VASP, from a semilocal warm-up, 4 runs (144 atoms): 642 to 1,351 s each on 16 vCPUs (AMD EPYC, Intel Xeon).", "HSE06 single point with a core hole, in VASP, from a semilocal warm-up, 7 runs (144 atoms): 767 to 1,692 s each on 16 vCPUs (AMD EPYC, Intel Xeon).", "PBEsol single points without a core hole and with each, in VASP, from a semilocal warm-up, 4 runs (144 atoms): 167 to 523 s each on 16 vCPUs (AMD EPYC, Intel Xeon).", "PBEsol single point without a core hole, in VASP, from a semilocal warm-up (144 atoms): 140 s on 16 vCPUs (AMD EPYC)."]}